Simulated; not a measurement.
{"formula": "LiZnN", "space_group": "F-43m", "property": "the band gap in LAK, TASK, mTASK or HLE17, semilocal stand-ins for a hybrid", "method": {"name": "a meta-GGA made for gaps, starting from the crystal as relaxed in r²SCAN", "program": "VASP 6.6.1", "settings": {"functional": "LAK"}, "run_in": "LAK", "in_general": "Each meta-GGA is self-consistent on the ground state's structure and magnetic order, without spin–orbit coupling. In our tests against measured gaps, mean errors for s–p semiconductors and wide-gap insulators were: TASK +0.1 and −0.5 eV, mTASK +0.4 and +0.5, LAK −0.2 and −2.4, HLE17 −0.3 and −1.7, and r²SCAN −0.6 and −2.5. All were low for oxides with empty d shells, and TASK averaged −0.7 in oxides and fluorides. VASP gives the levels, and our own scripts find the band edges. Any check in GPAW calls Libxc through a wrapper of our own for LAK and HLE17, and makes some of its PAW files afresh."}, "structure": {"cell": {"a": 4.863}, "sites": [["Li", "4a", 0, 0, 0], ["Zn", "4b", 0.5, 0.5, 0.5], ["N", "4c", 0.25, 0.25, 0.25]], "relaxed_in": "r²SCAN", "starting_structure": "a measured one from the Crystallography Open Database"}, "values": {"band_gap_in_LAK_in_eV": 1.42, "excess_of_the_least_direct_gap_over_the_band_gap_in_LAK_in_eV": 0}, "notes_on_the_results": {"notes": ["Band gap in LAK, by VASP, on the structure that r²SCAN gave: 1.42 eV, direct, at Γ.", "Band gap in r²SCAN itself, by our DFT code in the ground state: 1.05 eV, direct, at Γ."]}, "run_times": {"this_calculation": ["VASP, LAK ground state and band-edge search (3 atoms, 7×7×7 k-mesh): 13 s on 16 vCPUs (AMD EPYC)."]}}